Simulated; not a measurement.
{"formula": "TaPt3", "space_group": "P2_1/m", "property": "relaxed structure and ground state", "method": {"name": "r²SCAN+D3", "program": "dft", "in_general": "The crystal is relaxed with density functional theory in a plane-wave PAW code, using r²SCAN+D3, with spin. That is r²SCAN, a meta-GGA functional, with the D3(BJ) correction for dispersion forces. DFT starts from a learned potential's guess (PET-MAD or PET-OMat) where that lies near the starting structure, and from the starting structure too where the guess goes far. A few collinear magnetic orders are tried wherever a moment survives, and the relaxation keeps the starting symmetry unless such an order lowers it. All this is at 0 K, for perfectly ordered crystals, without zero-point energy, spin–orbit coupling or a Hubbard U. D3 adds an attraction between pairs of atoms, whose strength goes by their elements and their numbers of neighbours. It is used with Becke–Johnson damping and without its three-body term. D4 has one, but its pair terms differ too, since they depend on charges and have other fitted numbers. In the binding between layers, chains or molecules, that difference outweighed the triples in about half of 38 crystals that we compared. For some elements the pairs' strength can change abruptly with the number of neighbours, which put steps of up to 75 meV per atom in the energies of their measured crystals as we scaled the cells. Such steps turned up with Cr, Mn, Fe, Co, Ni, Ge, Mo, Tc, Ru, Pd, In, Sn, W, Re, Tl and Pb, though seldom with some of them."}, "values": {"volume_Å3_per_atom": 15.39, "density_g_per_cm3": 20.66, "formation_energy_eV_per_atom": -0.777, "band_gap_eV": 0.0, "magnetic_order": "none"}, "structure": {"cell": {"a": 4.871, "b": 5.54, "c": 9.284, "beta": 100.6}, "sites": [["Ta", "2e", 0.1212, 0.25, 0.3776], ["Ta", "2e", 0.2876, 0.25, 0.8729], ["Pt", "2e", 0.7076, 0.25, 0.1282], ["Pt", "2e", 0.8918, 0.25, 0.6243], ["Pt", "4f", 0.2086, 0.0013, 0.1228], ["Pt", "4f", 0.38, -0.0013, 0.6258]], "relaxed_in": "r²SCAN+D3", "starting_structure": "a measured one from the Crystallography Open Database", "before_relaxation": {"space_group": "P2_1/m", "cell": {"a": 4.869, "b": 5.537, "c": 9.267, "beta": 100.59}, "sites": [["Ta", "2e", 0.125, 0.25, 0.375], ["Ta", "2e", 0.2917, 0.25, 0.875], ["Pt", "2e", 0.7083, 0.25, 0.125], ["Pt", "2e", 0.875, 0.25, 0.625], ["Pt", "4f", 0.2083, 0, 0.125], ["Pt", "4f", 0.375, 0, 0.625]]}}, "measured": ["Measured at an unlisted temperature: a = 4.869 Å, b = 5.537 Å, c = 9.267 Å and β = 100.59° (Transactions of the Metallurgical Society of AIME 233, 855, 1965; COD 1523695). The relaxed volume is 0.3% larger. In the measured cell, the relaxed fractional coordinates put every atom within 0.09 Å of its measured place."], "notes_on_the_results": {"notes": ["Relaxed TaPt₃: space group P2_1/m, 16 atoms in the primitive cell, 15.39 Å³ per atom, 20.66 g/cm³", "Neighbours: Ta1 has 12 Pt at 2.73 to 2.84 Å [anticuboctahedron]. Ta2 has 12 Pt at 2.72 to 2.83 Å [cuboctahedron]. Pt1 has 8 Pt (2 at 2.77, 2 at 2.79 and 4 at 2.81 Å) and 4 Ta (2 at 2.77, 1 at 2.78 and 1 at 2.83 Å) [cuboctahedron]. Pt2 has 4 Ta (1 at 2.72, 1 at 2.73 and 2 at 2.77 Å) and 8 Pt at 2.75 to 2.86 Å [anticuboctahedron]. Pt3 has 8 Pt at 2.76 to 2.85 Å and 4 Ta at 2.79 to 2.84 Å [cuboctahedron]. Pt4 has 8 Pt at 2.75 to 2.86 Å and 4 Ta (2 at 2.79 and 2 at 2.80 Å) [anticuboctahedron]. The shortest Ta–Ta distance is 3.90 Å.", "Formation energy: −0.777 eV per atom, from bcc Ta (space group Im-3m) and fcc Pt (space group Fm-3m).", "Magnetism: no moments. No lower state came from starting with parallel spins.", "Band gap (r²SCAN+D3): none, so it is a metal. The density of states at the Fermi level, averaged over about 0.1 eV, is 0.32 per eV per atom."]}, "run_times": {"this_calculation": ["The learned potential PET-MAD, first guess at the structure, which DFT may not use (16 atoms): 11 s on 4 vCPUs (AMD EPYC).", "r²SCAN+D3 single point, 2 runs (16 atoms): 15 s (140 k-points, light settings) and 34 s (36 k-points, spin-polarised) on 4 vCPUs (Intel Xeon).", "r²SCAN+D3 single point, 3 runs (16 atoms): from 8 s (140 k-points, spin-polarised, light settings) to 11 s (400 k-points) on 16 vCPUs (AMD EPYC), summing to 28 s.", "r²SCAN+D3 relaxation, 2 runs (16 atoms, 5 steps): 12 s (168 k-points) and 75 s (400 k-points) on 16 vCPUs.", "r²SCAN+D3 single point with band energies (16 atoms, 192 k-points, bands at 261 k-points): 18 s on 16 vCPUs (AMD EPYC).", "s-dftd3, D3 dispersion energies at several volumes (16 atoms): 1 s on 4 vCPUs (Intel Xeon).", "Together these used 40 vCPU-minutes."]}}